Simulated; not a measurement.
{"formula": "Al6Ge5", "space_group": "R-3c", "property": "point defect", "of": {"defect": "In on Ge's site", "site": ["Ge", "12c", 0, 0, 0.1435]}, "method": {"name": "HSE06 supercell at one k-point, with the atoms held where r²SCAN left them after a search in PBEsol, and corrected for its size", "program": "VASP 6.6.1, with our DFT code for the band gap and the permittivities, our DFT code for the step to the valence-band top, and pydefect 0.10.1 for the correction", "known_error": "Only two deep acceptors' levels were checked, which were 0.06 and 0.13 eV deeper than measured. Any check of this hybrid's levels against measurement, here or in the notes, used r²SCAN's step from the supercell's highest filled level to the valence-band top. None was repeated with the hybrid's own step, which is used here. That step is calculated in our DFT code, and is taken to be the same in VASP."}, "notes": ["Only the nearest neighbours are listed, so longer bonds may be left out."], "caution": "Some of these results are doubtful; see the notes after them.", "structure": {"cell": {"a": 11.456, "c": 11.665}, "sites": [["Al", "36f", 0.0763, 0.2388, 0.4091], ["Ge", "12c", 0, 0, 0.1435], ["Ge", "18e", 0.3498, 0, 0.25]], "relaxed_in": "r²SCAN", "starting_structure": "a calculated one from the Materials Project"}, "values": {"host_band_gap_eV": 0.83, "stable_charges": [0, -1], "transition_levels": [{"charges": "0/-1", "above_valence_band_eV": null, "below_conduction_band_eV": null}]}, "ground_state": {"method": "r²SCAN", "program": "our DFT code", "energy_above_hull_meV_per_atom": 47, "magnetic_order": "none"}, "notes_on_the_results": {"notes": ["Charges from +3 to −1 were calculated, in a supercell of 66 atoms whose images lie 11.5 Å apart. There, at one mean-value k-point, away from Γ, VASP relaxed 15 defect structures with PBEsol, and then, with r²SCAN, the best at each charge that the defect held. A relaxation stops, often at its first step in the second functional, once it is predicted to gain under 4 meV more in the first or 8 meV in the second, and that gain is counted. One that runs out of steps may have up to 50 meV left. The size correction (after Kumagai and Oba) uses a static permittivity of 32 to 49 by axis. Of two sites it is on the one that is lowest at a charge of −1, by 0.10 eV in PBEsol. Its other charges were started only there, and on another site its levels may differ.", "VASP then ran HSE06 on four of the defect's structures and on the perfect cell, with the atoms held. Those are the states that were stable in r²SCAN or might become so, and the hybrid hasn't tested any other charge. The valence-band top is the perfect cell's highest level, moved by HSE06's own step from its k-point to the true top, and the gap of 0.8 eV is HSE06's by our DFT code. The step from the perfect cell's highest filled level to the valence-band top is 0.34 eV, by two HSE06 runs in our DFT code on r²SCAN's structures: the perfect supercell at its one k-point, and the crystal's own cell on a k-mesh. Having only one k-point shifts that level, usually downwards through the exact exchange, and counting the step from it cancels that error.", "A carrier is widely spread in the hybrid. In so small a cell its exchange with itself and the size correction then make its level too deep, so that isn't settled. In our tests such acceptors came out 0.15 to 0.35 eV deeper than measured.", "As the Fermi level rises through the gap, the defect's charge goes from 0 to −1. (0/−1) isn't settled, and came out 0.03 eV above the valence-band top and 0.80 eV below the conduction-band bottom. No positive state was found to be stable in the gap (though the crossing (+1/0) lies only 0.08 eV inside the valence band).", "Counting from the valence-band top, the study from r²SCAN's energies, in the same gap, has (0/−1) shallow, under 0.01 eV from the valence-band top by a hydrogen-like model.", "At a charge of −1, it has 3 Al at 2.64 Å and 1 Ge at 2.66 Å, where Ge had 1 Ge at 2.48 Å and 3 Al at 2.50 Å. At a charge of 0, with one unpaired electron and 32% of the atoms' spin on one In and one Al, it has 3 Al at 2.63 to 2.77 Å and 1 Ge at 2.66 Å, where Ge had 1 Ge at 2.48 Å and 3 Al at 2.50 Å.", "At a charge of 0 a carrier has a wide orbital, which in so small a cell gains up to 0.10 eV too much by exchange with itself, so it may be bound that much less.", "The remaining notes are on the crystal's structure and ground state.", "At its size, the gap in r²SCAN is typically 20 to 40% too narrow, by our tests, and can be under half the real one."]}, "run_times": {"this_property": ["Our DFT code, r²SCAN single point (22 atoms, 3×3×3 k-mesh): 7 s on 4 vCPUs (AMD EPYC).", "Our DFT code, HSE06 single point with band energies (22 atoms, 54 k-points, bands at 6 k-points): 5.0 min on 16 vCPUs (AMD EPYC).", "Our DFT code, r²SCAN single point with band energies (22 atoms, 54 k-points, bands at 4 k-points): 11 s on 4 vCPUs (AMD EPYC).", "Our DFT code, r²SCAN DFPT Γ-point phonons, permittivity and Born charges with their ground state (22 atoms, 54 k-points, 250-point k-mesh for the density and further k-points of its own for the field's response): 2.5 min on 16 vCPUs (AMD EPYC).", "pydefect, finite-size charge corrections, 19 runs: 2 to 3 s each on 4 vCPUs, summing to 47 s.", "Our DFT code, HSE06 single point of the perfect supercell for the step to the valence-band top (66 atoms, 1 k-point): 9 s on 16 vCPUs (Intel Xeon).", "Our DFT code, HSE06 single point with band edges for the step to the valence-band top (22 atoms, 64 k-points): 14 s on 16 vCPUs (Intel Xeon).", "Its runs, timed or not, include those on the perfect crystal, and the semilocal search for the defect's structures."]}}